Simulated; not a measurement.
{"formula": "Yb3Ni6Si2", "space_group": "Im-3m", "property": "magnetic moments under pressure", "method": {"name": "r²SCAN, from cells of slightly less and more volume with the shape and atoms relaxed, at 0 K", "program": "dft", "known_error": "In our tests of r²SCAN on three strongly magnetic metals, the net moment's fall with pressure was within 12% of the measured one in two of them, but three times too small in YFe₂, and in 29 crystals whose d ln m/d ln V was 1 or more, another meta-GGA found no magnetic order in half, and typically differed by a factor of two in the rest."}, "notes": ["The values leave out spin–orbit coupling.", "The remaining notes are on the crystal's structure and ground state.", "r²SCAN binds trivalent Yb too weakly, by about 0.6 eV for each Yb atom beyond its usual error, and divalent YbCl₂ by 0.4, in our tests against measurement. It also puts Yb's filled 4f levels too high, which narrows the gap of a compound of divalent Yb or closes it."], "caution": "Some of these results are doubtful; see the notes after them.", "structure": {"cell": {"a": 8.67}, "sites": [["Yb", "12e", 0.2879, 0, 0], ["Ni", "24h", 0, 0.3282, 0.3282], ["Si", "8c", 0.25, 0.25, 0.25]], "relaxed_in": "r²SCAN", "starting_structure": "a calculated one from the Materials Project"}, "values": {"log_moment_slope_with_log_volume": null, "hydrostatic_bulk_modulus_GPa": 113}, "ground_state": {"method": "r²SCAN", "program": "dft", "energy_above_hull_meV_per_atom": 0, "magnetic_order": "antiferromagnetic", "kind_of_order_is_decided_in_this_method": false}, "notes_on_the_results": {"notes": ["With 2% less and more volume (steps of 0.02 in ln V), and the shape and atoms relaxed, in the same magnetic order, the pressure changes by +2.35 and −2.17 GPa, which is a bulk modulus of 113 GPa.", "The integral of the spin density's size, which is 0.16 μB per atom, changes by −0.54% when squeezed and by −0.46% when stretched. Those make no single slope, as where the spin state changes. The squeezed side alone gives a d ln m/d ln V of 0.27 and the stretched side −0.23, and neither counts as a result.", "The remaining notes are on the crystal's structure and ground state.", "The magnetic order is undecided, since the lowest states are too close to rank with confidence. DFT often gives a metal weak moments that the real one lacks, so this one's may not be real.", "Spin–orbit coupling takes the ground state's density of states at the Fermi level from 1.13 to 1.86 per eV per atom. So large a change may come from a sharp peak, and is then unreliable.", "Spin–orbit coupling takes the ground state's largest spin moment from 0.36 to 0.21 μB."]}, "run_times": {"this_property": ["r²SCAN relaxation in a fixed cell, 3 runs (44 atoms, 128 k-points, spin-polarised): from 9.0 min (4 steps) to 12 min (5 steps) on 16 vCPUs (AMD EPYC), summing to 32 min."]}}